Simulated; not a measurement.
{"formula": "BiAsO4", "space_group": "I4_1/amd", "property": "Bader charges", "method": {"name": "r²SCAN, with Bader's analysis of the density", "program": "our DFT code", "known_error": "In our tests on over 100 crystals, our DFT code's and VASP's mean charges of an element differed by 0.01 e in the median, and by about 0.3 e at most, in perchlorates, where our DFT code's match a calculation with all the electrons."}, "notes": ["A Bader charge is not an oxidation state: in a salt it's usually smaller, and in an alloy it also counts how the atoms share the space.", "Our own script averages the atoms' charges, and gives any maximum of the density on a bond between two like atoms of a non-metal or metalloid to those atoms.", "The values leave out spin–orbit coupling.", "The remaining notes are on the crystal's structure and ground state.", "With spin–orbit coupling a gap in r²SCAN is usually too narrow, so it needn't be nearer the real one than the gap without."], "values": {"mean_charges_e": {"Bi": 2.17, "As": 2.82, "O": -1.25}, "mean_basin_volumes_Å3": {"Bi": 16.2, "As": 7.9, "O": 15.3}}, "structure": {"origin_choice": 2, "cell": {"a": 7.276, "c": 6.454}, "sites": [["Bi", "4a", 0, 0.75, 0.125], ["As", "4b", 0, 0.25, 0.375], ["O", "16h", 0, 0.0721, 0.2056]], "relaxed_in": "r²SCAN", "starting_structure": "a calculated one from the Alexandria database"}, "ground_state": {"method": "r²SCAN", "program": "our DFT code", "energy_above_hull_meV_per_atom": 17, "magnetic_order": "none"}, "notes_on_the_results": {"notes": ["The remaining notes are on the crystal's structure and ground state.", "The crystal lies 17 meV per atom above another structure of this formula, a measured one (COD 9011234) in space group P2_1/c.", "Without spin–orbit coupling, a wide gap in r²SCAN of an oxide of Bi is typically within about 10% of the measured edge of absorption."]}, "run_times": {"this_property": ["Our DFT code, r²SCAN single point with Bader charges (12 atoms, 6×6×6 k-mesh): 14 s on 4 vCPUs (AMD EPYC)."]}}